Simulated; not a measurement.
{"formula": "La4Co2Rh", "space_group": "I-42d", "property": "orbital make-up of the electronic states", "method": {"name": "r²SCAN, with Löwdin's projections of the states", "program": "our DFT code", "known_error": "In our tests on 61 crystals, our DFT code and VASP agreed within 0.05 eV on a centre and 1 point on a share nine times in ten, but another choice of orbitals often changes a share by 10 to 60% of itself, and typically moves a centre by 0.1 eV, or by 0.3 for an early metal's d and 0.7 for a metal's p."}, "notes": ["Our DFT code projects the states on free atoms' orbitals, made orthogonal by Löwdin's method, and our own script averages over energy, so counts and shares are approximate.", "A shell's centre is the mean energy of the middle 80% of its filled states, over all its element's atoms, and its marks are the means around their 10% and 90% points. Its count includes its share of the bonds, so a formally empty shell has one too.", "Energies are from the Fermi level, and states are counted down to −12 eV, or −17 for La 5d. A shell may have gaps between its marks, so its centre is a mean and needn't be a level. Weight in a distant band can pull a mark far out, and the centre too.", "Densities of states are of both spins, and are converged to about 5%, except beside narrow peaks and in dips. Those at the Fermi level are averaged over about 0.1 eV, so beside a steep edge they take in its tail.", "The rest of the states lies in shells that aren't named, such as most elements' outer s, or in no orbital, as between the atoms. Most metals' empty p shells aren't projected on, so their neighbours' counts and shares take in part of that weight.", "The d shell of La is wide enough to take in part of the neighbours' states, so its weight in the filled states and at the Fermi level can be too high.", "The f shell of La is empty in the free atom, so its count is mixed in from other states, and its weight in the filled states and at the Fermi level depends much on the projection.", "The remaining notes are on the crystal's structure and ground state.", "r²SCAN puts the magnetic metals Cr, Fe and Co too low in energy beside many of their compounds, so one that has been made can seem unstable, most of all where that element is among its competing phases."], "structure": {"cell": {"a": 8.904, "c": 8.65}, "sites": [["La", "16e", 0.0505, 0.1955, 0.328], ["Co", "8d", 0.3792, 0.25, 0.125], ["Rh", "4a", 0, 0, 0]], "relaxed_in": "r²SCAN", "starting_structure": "a calculated one from the Alexandria database"}, "values": {"filled_shells": {"La 5d": {"electrons_per_atom": 2.3, "centre_eV": -1.79, "lower_mark_eV": -2.9, "upper_mark_eV": -0.4}, "La 4f": {"electrons_per_atom": 0.2, "centre_eV": -1.27, "lower_mark_eV": -2.5, "upper_mark_eV": -0.4}, "Co 3d": {"electrons_per_atom": 8.0, "centre_eV": -1.1, "lower_mark_eV": -1.8, "upper_mark_eV": -0.7}, "Rh 4d": {"electrons_per_atom": 8.4, "centre_eV": -2.36, "lower_mark_eV": -2.9, "upper_mark_eV": -1.3}}, "states_at_the_fermi_level_per_eV_per_atom": 0.82, "mean_states_per_eV_per_atom_in_ranges_from_the_fermi_level": {"−1.5 to 0 eV": 1.91, "−0.3 to 0 eV": 0.74, "0 to 0.3 eV": 0.46, "0 to 1.5 eV": 0.9}, "shares_at_the_fermi_level_percent": {"La 5d": 50, "Co 3d": 21, "La 4f": 5, "Rh 4d": 4, "the rest": 19}, "states_at_the_fermi_level_per_eV_per_atom_of_its_element": {"La 5d": 0.72, "La 4f": 0.075, "Co 3d": 0.6, "Rh 4d": 0.24}}, "ground_state": {"method": "r²SCAN", "program": "our DFT code", "energy_above_hull_meV_per_atom": 166, "magnetic_order": "none"}, "notes_on_the_results": {"notes": ["Within 1.5 eV of the Fermi level the density of states, per eV and atom and averaged over about 0.1 eV, is highest (3.61) at −0.90 eV. It stays above half of that from −1.68 to −0.68 eV, which reaches beyond those 1.5 eV. Within 1.5 eV of the Fermi level it is lowest (0.25) at +0.25 eV."]}, "run_times": {"this_property": ["Our DFT code, r²SCAN single point with density of states (14 atoms, 6×6×6 k-mesh, 11×11×11 k-mesh for the density of states): 2.6 min on 16 vCPUs (Intel Xeon)."]}}